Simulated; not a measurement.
{"formula": "Sb2Se3", "space_group": "Pnma", "property": "a dopant's or impurity's charge states, levels and formation energy", "of": {"defect": "I on Se's site", "site": ["Se", "4c", 0.2104, 0.25, 0.3061]}, "series": ["Guests on Se's site in Sb2Se3 (Pnma)", "I on Se's site in different crystals"], "results": {"r²SCAN+rVV10": {"method": {"name": "r²SCAN+rVV10 supercell at one k-point, searched from several starting structures in PBEsol, corrected for its size, and set against HSE06's band edges, with the energies of the states that are stable or nearly so from a larger supercell of 120 atoms at four k-points", "program": "VASP 6.6.1 for the supercells and the alignment of the band edges, and our DFT code for the host's permittivities, gap in HSE06 and competing phases, with our own scripts for the search, the relaxations and the size correction", "known_error": "As it's run here, 16 levels of single donors were 0.12 eV from measured ones on average, or 39% of their mean depth. It gave no value for 4 more, which may be the harder ones. The tests of the method as it's run here weren't blind: the calculation, and our rules for which values count, were refined after results on those cases had been seen, though nothing was fitted to them. With earlier builds and no larger supercell, a blind test missed our pass mark on 20 donors, whose depths were 0.15 eV from measured ones on average (75% of the mean depth). Formation energies were checked only for 8 interstitial 3d metals in Si, and were 0.43 eV (16%) from measured ones on average, and mostly too low.", "formation_energies": "They are VASP's, all lowered by 0.02 eV, which is our DFT code's difference from it on single points at a charge of +1, each with its own elements. That is because VASP's PAW files here are lighter."}, "values": {"host_band_gap_in_HSE06_eV": 1.41, "stable_charges": [1, -1], "transition_levels": [{"charges": "+1/-1", "above_valence_band_eV": 1.16, "below_conduction_band_eV": 0.25}], "formation_energy_with_fermi_level_at_valence_band_top_eV": {"+1": 0.0, "-1": 2.31}, "formation_energy_with_fermi_level_in_mid_gap_eV": 0.71, "growth_for_these_energies": {"favours_the_defect": "most", "chemical_potentials_from_elements_at_0_K_eV": {"I": -1.06, "Se": -0.48}, "in_equilibrium_with": ["I₂ gas at 1000 K and 1 bar", "elemental Sb"]}}, "bader_charges": {"method": "Bader's partition of r²SCAN+rVV10's density in our DFT code, on VASP's structures and spins, in units of e. They are usually much smaller than formal charges.", "by_the_cell's_charge": {"+1": {"guest": -0.37, "atom_that_it_replaces": -0.64, "nearest_neighbours": [{"element": "Sb", "count": 4, "mean_charge": 1.02, "in_the_perfect_crystal": 1.01}, {"element": "Se", "count": 3, "mean_charge": -0.66, "in_the_perfect_crystal": -0.68}]}, "−1": {"guest": -0.41, "atom_that_it_replaces": -0.64, "nearest_neighbours": [{"element": "Sb", "count": 4, "mean_charge": 0.89, "in_the_perfect_crystal": 1.01}, {"element": "Se", "count": 3, "mean_charge": -0.69, "in_the_perfect_crystal": -0.68}]}}}, "second_code": {"method": "Our DFT code repeated the stable states in r²SCAN+rVV10 as single points on VASP's structures and spins, with its own PAW files and its own energies of the elements. It then searched each for a lower electronic state, with the spin free and the atoms held. The structures, the band edges, any change in a larger supercell and any hydrogen-like estimate are taken from the first calculation, so those aren't checked.", "levels_above_valence_band": {"(+1/−1)": {"VASP_eV": 1.16, "dft_eV": 1.17, "difference_as_percent_of_the_gap": 1.2}}, "formation_energy_from_the_elements_in_mid_gap": {"VASP_eV": 0.15, "dft_eV": 0.13, "difference_as_percent": -12.3}, "search_by_charge": {"+1": "It found no state more than 0.05 eV lower.", "−1": "It found no state more than 0.05 eV lower."}}}, "HSE06": {"method": {"name": "HSE06 supercell at one k-point, with the atoms relaxed from where r²SCAN+rVV10 left them after a search in PBEsol, and corrected for its size, with r²SCAN+rVV10's changes of energy in a larger supercell of 120 atoms at four k-points", "program": "Our DFT code, after the semilocal runs in VASP 6.6.1, with our own scripts for the search, the relaxations and the size correction", "known_error": "As it's run here, 19 levels of single donors were 0.10 eV from measured ones on average, or 32% of their mean depth. It gave no value for 1 more, which may be the harder ones. The tests of the method as it's run here weren't blind: the calculation, and our rules for which values count, were refined after results on those cases had been seen, though nothing was fitted to them. With an earlier build of VASP, no larger supercell and the atoms held, a blind test missed our pass mark on 20 donors, whose depths were 0.13 eV from measured ones on average (59% of the mean depth)."}, "values": {"host_band_gap_eV": 1.44, "stable_charges": [1, -1], "transition_levels": [{"charges": "+1/-1", "above_valence_band_eV": 1.23, "below_conduction_band_eV": 0.21}]}}, "DD-RSH-CAM": {"method": {"name": "DD-RSH-CAM supercell at one k-point, with the atoms relaxed from where r²SCAN+rVV10 left them after a search in PBEsol, and corrected for its size, with r²SCAN+rVV10's changes of energy in a larger supercell of 120 atoms at four k-points", "program": "Our DFT code, after the semilocal runs in VASP 6.6.1, with our own scripts for the search, the relaxations and the size correction", "known_error": "As it's run here, 20 levels of single donors were 0.15 eV from measured ones on average, or 50% of their mean depth, and mostly too deep. The tests of the method as it's run here weren't blind: the calculation, and our rules for which values count, were refined after results on those cases had been seen, though nothing was fitted to them. With an earlier build of VASP, no larger supercell and the atoms held, a blind test missed our pass mark on 17 donors, whose depths were 0.19 eV from measured ones on average (79% of the mean depth)."}, "values": {"host_band_gap_eV": 1.37, "stable_charges": [1, -1], "transition_levels": [{"charges": "+1/-1", "above_valence_band_eV": 1.19, "below_conduction_band_eV": 0.18}]}}}, "agreement": "The functionals r²SCAN+rVV10, HSE06 and DD-RSH-CAM agree that this defect can turn positive (a donor level) or negative (an acceptor level), and that it is stable at a charge of +1 and −1. A level counts here however deep it is, and needn't dope the crystal. The one level that can be compared is (+1/−1): r²SCAN+rVV10, HSE06 and DD-RSH-CAM put it 82%, 85% and 87% of the way up their gaps, and differ by 5% of the gap. These results aren't independent: the hybrids start from r²SCAN+rVV10's structures and spins, or from each other's, and try no other charge, and r²SCAN+rVV10 takes HSE06's band edges.", "formation_energy_from_the_elements_in_mid_gap": {"about": "The guest comes from its element at 0 K, and any atom that it replaces returns to its own, so no compound limits their chemical potentials. The Fermi level is in the middle of HSE06's gap, and each method has its own lowest charge there. The elements have r²SCAN's structures and magnetic orders in each method, but for weak moments and moves worth under 0.05 eV, and any change that r²SCAN found in a larger supercell is added in each. Unless it's noted otherwise, the r²SCAN and rev-vdW-DF2 values are VASP's, shifted by our DFT code's difference from it on single points in r²SCAN. The HSE06 value comes from the same code and supercells as its levels, with no dispersion forces. The rev-vdW-DF2 value comes from single points in VASP on r²SCAN's structures and spins, at each charge within 0.5 eV of the lowest in r²SCAN. HSE06's and rev-vdW-DF2's formation energies haven't been checked against measurements.", "r²SCAN+rVV10": {"program": "VASP, shifted towards our DFT code", "charge": 1, "energy_eV": 0.13}, "HSE06": {"program": "our DFT code", "charge": 1, "energy_eV": 0.16, "by_charge_with_fermi_level_at_valence_band_top_eV": {"+1": -0.56, "−1": 1.91}}, "rev-vdW-DF2": {"program": "VASP, shifted towards our DFT code", "charge": 1, "energy_eV": 0.06}, "agreement": {"on_the_sign": "too near zero to tell", "spread_eV": 0.1, "spread_as_percent_of_the_mean_size": 86}}, "explaining_quantities": {"about": "These are for the first supercell, and the charges that came out stable, except those whose energy is only an estimate. Each functional relaxes from the last one's structure, and stops once it's predicted to gain under 8 meV more (16 in r²SCAN, after its first step), so distances may be a few hundredths of an Å off its own minimum, or still the last one's. One k-point can split bonds that should be equal, by as much as 6% for a soft centre in a narrow gap, and so a splitting of that size doesn't show a real distortion. A guest's move off its site may be false too. Orbitals are Kohn–Sham ones at the supercell's one k-point, which misses the band edges, and count from that functional's own valence-band top with no correction for the cell's charge, so they aren't transition levels. The nearest atoms needn't all be bonded.", "host_band_edges_on_r²SCAN+rVV10's_structure_with_the_mean_potentials_aligned": {"r²SCAN+rVV10": {"valence_band_top_eV": 0.0, "conduction_band_bottom_eV": 1.09}, "HSE06": {"valence_band_top_eV": -0.21, "conduction_band_bottom_eV": 1.21}}, "host_static_permittivity_in_r²SCAN_principal_values": [12.8, 101.4, 108.6], "r²SCAN+rVV10": {"moments_and_shares": "within VASP's atomic spheres", "nearest_atoms_of_the_replaced_atom_Å": {"Sb": [2.67, 2.8, 2.8]}, "by_charge": {"+1": {"no_atom_moved_in_this_functional": true, "nearest_atoms_Å": {"Sb": [3.1, 3.16, 3.19, 3.78], "Se": [3.56, 3.66, 3.72, 3.83, 3.85]}, "guest_off_its_site_Å": 0.25, "largest_move_of_a_host_atom_Å": 0.43, "the_cell's_moment_μB": 0, "highest_filled_orbital": {"eV": -0.1, "percent_on_the_guest": 0}, "lowest_empty_orbital": {"eV": 1.27, "percent_on_the_guest": 1}}, "-1": {"nearest_atoms_Å": {"Sb": [3.11, 3.15, 3.68, 3.69], "Se": [3.6, 3.75, 3.78, 3.84, 3.85]}, "guest_off_its_site_Å": 0.25, "largest_move_of_a_host_atom_Å": 1.08, "the_cell's_moment_μB": 0, "highest_filled_orbital": {"eV": 0.24, "percent_on_the_guest": 2}, "lowest_empty_orbital": {"eV": 1.34, "percent_on_the_guest": 2}}}}, "HSE06": {"moments_and_shares": "Hirshfeld's and Voronoi's, in our DFT code", "nearest_atoms_of_the_replaced_atom_Å": {"Sb": [2.64, 2.78, 2.79]}, "by_charge": {"+1": {"nearest_atoms_Å": {"Sb": [3.07, 3.15, 3.18, 3.82], "Se": [3.55, 3.69, 3.73]}, "guest_off_its_site_Å": 0.24, "largest_move_of_a_host_atom_Å": 0.42, "the_cell's_moment_μB": 0, "highest_filled_orbital": {"eV": -0.1, "percent_on_the_guest": 0}, "lowest_empty_orbital": {"eV": 1.73, "percent_on_the_guest": 2}}, "-1": {"nearest_atoms_Å": {"Sb": [3.07, 3.19, 3.64, 3.73], "Se": [3.62, 3.76, 3.78, 3.82]}, "guest_off_its_site_Å": 0.28, "largest_move_of_a_host_atom_Å": 1.05, "the_cell's_moment_μB": 0, "highest_filled_orbital": {"eV": 0.24, "percent_on_the_guest": 2}, "lowest_empty_orbital": {"eV": 1.77, "percent_on_the_guest": 1}}}}, "DD-RSH-CAM": {"moments_and_shares": "Hirshfeld's and Voronoi's, in our DFT code", "nearest_atoms_of_the_replaced_atom_Å": {"Sb": [2.66, 2.78, 2.79]}, "by_charge": {"+1": {"nearest_atoms_Å": {"Sb": [3.09, 3.16, 3.18, 3.81], "Se": [3.54, 3.68, 3.72]}, "guest_off_its_site_Å": 0.25, "largest_move_of_a_host_atom_Å": 0.43, "the_cell's_moment_μB": 0, "highest_filled_orbital": {"eV": -0.1, "percent_on_the_guest": 0}, "lowest_empty_orbital": {"eV": 1.63, "percent_on_the_guest": 2}}, "-1": {"nearest_atoms_Å": {"Sb": [3.1, 3.16, 3.68, 3.71], "Se": [3.61, 3.76, 3.79, 3.84, 3.86]}, "guest_off_its_site_Å": 0.27, "largest_move_of_a_host_atom_Å": 1.08, "the_cell's_moment_μB": 0, "highest_filled_orbital": {"eV": 0.28, "percent_on_the_guest": 2}, "lowest_empty_orbital": {"eV": 1.69, "percent_on_the_guest": 1}}}}}, "structure": {"host": {"relaxed_in": "r²SCAN+rVV10", "relaxed_by": "our DFT code", "cell": {"a": 12.011, "b": 3.989, "c": 11.609}, "sites": [["Sb", "4c", 0.0304, 0.25, 0.171], ["Sb", "4c", 0.3552, 0.25, 0.9615], ["Se", "4c", 0.0531, 0.25, 0.6286], ["Se", "4c", 0.2104, 0.25, 0.3061], ["Se", "4c", 0.3721, 0.25, 0.5542]], "starting_structure": "a measured one from the Crystallography Open Database"}, "defect_in_r²SCAN+rVV10": {"supercell_vectors_Å": [[0.0, 0.0, -11.609], [0.0, -11.966, 0.0], [-12.011, 0.0, 0.0]], "the_16_nearest_atoms_from_the_guest_by_charge_Å": {"+1": [["Sb", -2.54, -0.02, -1.78], ["Sb", -0.99, -2.12, 2.12], ["Sb", -1.0, 2.15, 2.13], ["Se", 1.83, -0.01, 3.05], ["Se", -1.2, 2.0, -2.82], ["Se", -1.21, -2.06, -2.85], ["Sb", 3.75, 0.05, 0.47], ["Se", 2.7, -1.96, -1.87], ["Se", 2.7, 2.01, -1.87], ["Se", -3.31, -1.95, 0.96], ["Se", -0.21, -3.97, 0.15], ["Se", -0.21, 3.98, 0.15], ["Se", -3.32, 2.01, 0.97], ["Sb", 1.58, 0.01, -3.83], ["Se", -2.05, 0.02, 3.94], ["Sb", -2.43, 3.96, -1.37]], "-1": [["Sb", -0.89, -2.19, 2.03], ["Sb", -0.99, 2.18, 2.05], ["Se", 1.89, -0.01, 3.07], ["Sb", -3.14, -0.63, -1.81], ["Sb", 3.63, 0.04, 0.62], ["Se", -1.13, -2.02, -2.94], ["Se", -1.12, 2.08, -2.95], ["Se", 2.65, 2.0, -1.93], ["Se", 2.68, -1.99, -1.9], ["Se", -0.29, -3.96, 0.11], ["Se", -0.2, 3.98, 0.11], ["Se", -3.3, -1.95, 1.11], ["Se", -3.34, 1.97, 1.01], ["Sb", 1.59, -0.02, -3.82], ["Se", -2.04, 0.02, 4.05], ["Sb", -2.36, 3.93, -1.66]]}}}, "notes": {"on all the methods": ["Charges from +1 to −1 were calculated, in a supercell of 60 atoms whose images lie 11.6 Å apart. There, at one mean-value k-point, away from Γ, VASP relaxed 52 defect structures with PBEsol, and then, with r²SCAN+rVV10, the best at each charge that the defect held. A relaxation stops, often at its first step in the second functional, once it is predicted to gain under 4 meV more in the first or 8 meV in the second (16 after its first step), and that gain is counted. One that runs out of steps may have up to 50 meV left. The size correction (after Kumagai and Oba) uses a static permittivity of 13 to 109 by axis. Of the structures in PBEsol, 16 began from random distortions on the reported site, at charges of +1 and −1. Where PBEsol left other forms near the best there, the lowest few were relaxed in r²SCAN+rVV10 too. Last, two in PBEsol began from the best structure of a nearby charge. That stage found no clearly lower state that is counted. Each of three sites of Se had its own search through the charges. The numbers here are for the site Se2, on which the defect costs least in r²SCAN+rVV10, to within 0.05 eV, at a charge of −1.", "At a charge of −1 the extra electrons spread widely from each of the search's usual starting structures that settled in PBEsol, whose conduction band lies too low. So four distorted starting structures were relaxed again at a k-point where that band lies 0.26 eV higher. The lowest structure that kept those electrons localised was relaxed in r²SCAN+rVV10 at the usual k-point, and kept them there too.", "The levels on the other sites are only for information, and are from r²SCAN+rVV10's energies in the first supercell, counted from HSE06's valence-band top. On Se3 it costs 0.05 eV more in mid-gap, and has (+1/−1) at 1.23 eV. On Se1 it costs 0.29 eV more in mid-gap, and has (+1/0) at 1.33 eV, though that isn't settled. On Se1 the levels aren't settled, since at a charge of −1 a rearrangement reached the far half of the cell. Started from the same rearrangement, the perfect supercell gains nothing that matters in PBEsol, so the rearrangement is the defect's own, and reaches too far for this cell. So a lower state on another site may have been missed.", "Only the nearest neighbours are listed, so longer bonds may be left out.", "An element's sites are numbered in the order in which the structure lists them.", "Every value leaves out spin–orbit coupling, which in r²SCAN+rVV10 narrows the host's gap by 0.09 eV (8%).", "The host was relaxed with its symmetry kept. On a coarser k-mesh that both codes took, VASP's gap with the supercell's PAW files differs from our DFT code's in HSE06 by −0.030 eV (−2.1%), and in DD-RSH-CAM by −0.054 eV (−4.0%). The conduction-band bottom is set by our DFT code's gap, so depths below it from VASP's cells would change by as much against VASP's own.", "DD-RSH-CAM's share of exact exchange comes from the electronic permittivity in r²SCAN, and wasn't made self-consistent. Fitted to the screening in the random-phase approximation on r²SCAN's bands, its inverse range is 1.19 Å⁻¹.", "The search can still miss a lower structure. In 91 settled defects of a random sample, twelve further random starting structures at each charge that they held lowered the least energy at some Fermi level by over 0.1 eV in 11, in r²SCAN's first supercell. The median of those falls was 0.4 eV (17% of the gap), and the largest 1.9 eV. Counting unstable charges too, 27 of 424 states fell by over 0.1 eV. This record's values include no such further random structures.", "To scale any error here, 0.1 eV is 7.1% of this crystal's gap in HSE06. The tests and other runs of ours that the methods' notes cite mostly used earlier builds of the programs."], "on r²SCAN+rVV10": ["Aligned by the mean electrostatic potential, HSE06's valence-band top lies 0.21 eV below r²SCAN+rVV10's, and its conduction-band bottom 0.12 eV above r²SCAN+rVV10's, whose gap is 1.09 eV with the supercell's settings. Unless it is said below, a deep level stays put while those edges move, so its depth changes by that edge's shift.", "With r²SCAN+rVV10, VASP also relaxed the states that are stable or nearly so in a larger supercell, of 120 atoms whose images lie 16.7 Å apart, and corrected them likewise. That changed their energies by −0.02 eV at +1 and −0.03 eV at −1. In that cell they and the perfect crystal were last relaxed with four k-points in place of one, which by itself changed their energies by up to 0.01 eV. The results include those changes, while the structures are the first cell's. Any other charge takes the change of the nearest one that was repeated. Counting from the valence-band top, the first cell alone gave (+1/−1) at 1.16 eV.", "The level (+1/−1) takes more than one electron at once (negative U), and there the charge 0 lies 0.25 eV higher by a hydrogen-like estimate.", "At a charge of +1, it has 4 Sb at 3.10 to 3.78 Å and 3 Se at 3.56 to 3.72 Å, where Se had 4 Sb at 2.67 to 3.85 Å and 3 Se at 3.47 to 3.67 Å, and lies 0.3 Å off the site. At a charge of −1, it has 4 Sb at 3.11 to 3.69 Å and 3 Se at 3.60 to 3.78 Å, where Se had 4 Sb at 2.67 to 3.85 Å and 3 Se at 3.47 to 3.67 Å, and one Sb atom has moved 1.1 Å away from the defect's site.", "I₂ is taken as no richer than at 1000 K and 1 bar, and all else is at 0 K.", "The chemical potentials rest on energies at 0 K in r²SCAN+rVV10, by our DFT code, of the elements, the host and any competing phases, each relaxed within its symmetry and searched for lower magnetic states in small cells. Those phases were picked from lists of known and predicted crystals by earlier calculations and learned potentials' estimates, so one may have been missed. Unmeasured cells that seem to be only the host with a little of the guest weren't counted."], "on HSE06": ["Our DFT code then relaxed the perfect cell and two of the defect's structures in HSE06, on the same lattice but without dispersion forces. The perfect cell's atoms moved by up to 0.03 Å, which gained 0.14 eV, and the defect's structures were given the same moves beforehand. The valence-band top and the gap of 1.44 eV are HSE06's by our DFT code for the crystal's own cell, whose atoms were relaxed likewise, but on a k-mesh and with its symmetry kept. That widened the gap by 0.03 eV.", "At each structure's end our DFT code searched for a lower electronic state, with the net spin free. The atoms were held in that search, so it can miss a state that is lower only once they have moved. For the states that count it found none more than 0.03 eV lower.", "With r²SCAN+rVV10, VASP also relaxed the states that are stable or nearly so in a larger supercell, of 120 atoms whose images lie 16.7 Å apart, and corrected them likewise. That changed their energies by −0.02 eV at +1 and −0.03 eV at −1. In that cell they and the perfect crystal were last relaxed with four k-points in place of one, which by itself changed their energies by up to 0.01 eV. HSE06 wasn't run in that cell, and its energies at those charges are given the same changes. Any other charge takes the change of the nearest one that was repeated.", "As the Fermi level rises through the gap, the defect's charge goes from +1 to −1. (+1/−1) lies 1.23 eV above the valence-band top and 0.21 eV below the conduction-band bottom. It takes more than one electron at once (negative U), and there the charge 0 lies 0.21 eV higher by a hydrogen-like estimate.", "Counting from the valence-band top, the study from r²SCAN+rVV10's energies, in HSE06's gap of 1.41 eV on r²SCAN's structure, has (+1/−1) at 1.16 eV.", "At a charge of +1, it has 3 Sb at 3.07 to 3.18 Å and 3 Se at 3.55 to 3.73 Å, where Se had 3 Sb at 2.64 to 2.79 Å and 3 Se at 3.49 to 3.68 Å. At a charge of −1, it has 4 Sb at 3.07 to 3.73 Å and 1 Se at 3.62 Å, where Se had 4 Sb at 2.64 to 3.90 Å and 1 Se at 3.49 Å, and lies 0.3 Å off the site, and 2 Sb atoms have moved 0.9 to 1.1 Å off their sites.", "The defect's own relaxation in HSE06 gained 0.01 eV at +1 and 0.08 eV at −1."], "on DD-RSH-CAM": ["Our DFT code then relaxed the perfect cell and two of the defect's structures in DD-RSH-CAM, on the same lattice but without dispersion forces. The perfect cell's atoms moved by up to 0.03 Å, which gained 0.07 eV, and the defect's structures were given the same moves beforehand. The valence-band top and the gap of 1.37 eV are DD-RSH-CAM's by our DFT code for the crystal's own cell, whose atoms were relaxed likewise, but on a k-mesh and with its symmetry kept. That widened the gap by 0.02 eV. DD-RSH-CAM's share of exact exchange falls from 100% at short range to 7% at long range, which is the inverse of the crystal's electronic permittivity, and is half way between at 0.4 Å.", "At each structure's end our DFT code searched for a lower electronic state, with the net spin free. The atoms were held in that search, so it can miss a state that is lower only once they have moved. For the states that count it found none more than 0.03 eV lower.", "With r²SCAN+rVV10, VASP also relaxed the states that are stable or nearly so in a larger supercell, of 120 atoms whose images lie 16.7 Å apart, and corrected them likewise. That changed their energies by −0.02 eV at +1 and −0.03 eV at −1. In that cell they and the perfect crystal were last relaxed with four k-points in place of one, which by itself changed their energies by up to 0.01 eV. DD-RSH-CAM wasn't run in that cell, and its energies at those charges are given the same changes. Any other charge takes the change of the nearest one that was repeated.", "As the Fermi level rises through the gap, the defect's charge goes from +1 to −1. (+1/−1) lies 1.19 eV above the valence-band top and 0.18 eV below the conduction-band bottom. It takes more than one electron at once (negative U), and there the charge 0 lies 0.18 eV higher by a hydrogen-like estimate.", "Counting from the valence-band top, the study from r²SCAN+rVV10's energies, in HSE06's gap of 1.4 eV, has (+1/−1) at 1.16 eV. That puts (+1/−1) 0.26 eV below HSE06's conduction-band bottom.", "At a charge of +1, it has 3 Sb at 3.09 to 3.18 Å and 3 Se at 3.54 to 3.72 Å, where Se had 3 Sb at 2.65 to 2.79 Å and 3 Se at 3.48 to 3.68 Å. At a charge of −1, it has 4 Sb at 3.10 to 3.71 Å and 2 Se at 3.61 to 3.76 Å, where Se had 4 Sb at 2.65 to 3.89 Å and 2 Se at 3.48 to 3.68 Å, and lies 0.3 Å off the site, and one Sb atom has moved 1.1 Å away from the defect's site.", "The defect's own relaxation in DD-RSH-CAM gained 0.01 eV at +1 and 0.04 eV at −1."]}, "run_times": ["HSE06 single point, with a search for lower states, in our DFT code (60 atoms): 223 s on 8 vCPUs (AMD EPYC).", "HSE06 relaxation, with a search for lower states, in our DFT code, 3 runs (60 atoms): 258 to 597 s each on 8 vCPUs (AMD EPYC, Intel Xeon).", "HSE06 band edges of the host in our DFT code (20 atoms): 21 s on 16 vCPUs (AMD EPYC).", "HSE06 relaxation of the host's own cell in our DFT code (20 atoms): 90 s on 8 vCPUs (AMD EPYC).", "HSE06 band edges of the host in our DFT code (20 atoms): 42 s on 8 vCPUs (Intel Xeon).", "DD-RSH-CAM single point, with a search for lower states, in our DFT code (60 atoms): 271 s on 8 vCPUs (AMD EPYC).", "DD-RSH-CAM relaxation, with a search for lower states, in our DFT code, 3 runs (60 atoms): 269 to 1,273 s each on 8 vCPUs (AMD EPYC, Intel Xeon).", "DD-RSH-CAM band edges of the host in our DFT code (20 atoms): 33 s on 16 vCPUs (AMD EPYC).", "DD-RSH-CAM relaxation of the host's own cell in our DFT code (20 atoms): 147 s on 8 vCPUs (AMD EPYC).", "DD-RSH-CAM band edges of the host in our DFT code (20 atoms): 92 s on 8 vCPUs (AMD EPYC).", "HSE06 single point of a reference in our DFT code, 2 runs (3 to 4 atoms): 17 s each on 8 vCPUs (AMD EPYC).", "r²SCAN+rVV10 single point, with a search for lower states, in our DFT code, 3 runs (60 atoms): 104 to 197 s each on 8 vCPUs (Intel Xeon).", "r²SCAN+rVV10 single point of a reference in our DFT code, 2 runs (3 to 4 atoms): 3 to 4 s each on 8 vCPUs (AMD EPYC)."]}